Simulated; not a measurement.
{"formula": "NaMnF3", "space_group": "Pnma", "property": "the elastic constants, and the bulk, shear and Young's moduli", "method": {"name": "small strains, starting from the crystal as relaxed in PBE+U (U = 3.9 eV on Mn)", "program": "our DFT code", "run_in": "PBE+U", "as_run": ["Our DFT code strained the relaxed crystal, in PBE+U."], "in_general": "The cell is strained slightly along each independent direction, its atoms are relaxed, and the elastic constants are read from the stresses, in the ground state's own method and magnetic order. The moduli are Hill's means for a dense polycrystal at 0 K. They say how a perfect crystal gives at first, and nothing of when it yields or breaks. Our DFT code, VASP or ABINIT gives the forces and stresses, and our own scripts fit the constants to them. Outside our DFT code they also relax the atoms, and they correct VASP's stress for its cutoff."}, "notes": ["Our DFT code strained the relaxed crystal, in PBE+U."], "structure": {"cell": {"a": 5.848, "b": 8.153, "c": 5.632}, "sites": [["Na", "4c", 0.0558, 0.25, 0.5152], ["Mn", "4a", 0, 0, 0], ["F", "4c", 0.4444, 0.25, 0.3803], ["F", "8d", 0.1955, 0.5636, 0.3085]], "relaxed_in": "PBE+U (U = 3.9 eV on Mn)", "starting_structure": "a measured one from the Crystallography Open Database"}, "values": {"bulk_modulus_in_GPa": 58, "shear_modulus_in_GPa": 26, "Young's_modulus_in_GPa": 68}, "notes_on_the_results": {"notes": ["Elastic constants in GPa (atoms relaxed under strains of about 1%, x along a and y in the plane of a and b): C₁₁ = 106, C₁₂ = 37.3, C₁₃ = 45.2, C₂₂ = 93.9, C₂₃ = 34.4, C₃₃ = 86.8, C₄₄ = 21.3, C₅₅ = 28.5, C₆₆ = 24.5.", "A polycrystal, by Hill's mean: bulk modulus 57.5 GPa, shear modulus 25.9 GPa, Young's modulus 67.6 GPa, Poisson's ratio 0.30."]}, "run_times": {"this_calculation": ["Our DFT code, PBE+U relaxation in a fixed cell for the elastic constants, 7 runs (20 atoms, 72 k-points, spin-polarised): from 13 s to 40 s (both of those: 4 steps) on 16 vCPUs, summing to 2.6 min."]}}